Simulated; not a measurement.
{"formula": "K3PmSm2Se6", "space_group": "C2/m", "property": "relaxed structure and formation energy", "method": {"name": "r²SCAN+rVV10", "program": "our DFT code"}, "notes": ["A learned potential took the relaxation's first steps, and DFT finished it. No distortion of lower symmetry was looked for, except any that an order of spins or orbitals brings, so the crystal may be unstable against one.", "The hull is built from a list of measured and predicted phases of these elements, in the same method. Most of those were relaxed by a learned potential and then loosely by DFT, which in a few left the potential's cell as it was.", "The density takes Pm's mass number as 145.", "A label such as K1 counts that element's sites, in the structure's order.", "The formation energy is relative to bcc K, double hcp Pm, rhombohedral Sm and trigonal Se.", "Our list of phases has no other structure of this formula, so none was compared.", "Pm and Sm are calculated as trivalent, with their 4f electrons held in the core, so those moments and levels are left out. Their PAW files are pslibrary's, regenerated with an added f projector that was set by agreement with VASP.", "Holding 4f in the core leaves false steps in formation energy from one lanthanide to the next. The energy above the hull mostly cancels these steps. A frozen 4f shell overstates the lanthanides' contraction. In our r²SCAN tests against measured cells, insulators' volumes were typically 2% too large with Pr or Nd and 1 to 2% too small with Dy to Tm, against 0.5% too large with Y, La or Lu. Sm's empty 4f level may really lie below the conduction band, and narrow the gap.", "Promethium has no stable isotope, so this crystal is radioactive.", "The gap in r²SCAN+rVV10 is usually too narrow, unless a real 4f level lies inside it."], "values": {"formation_energy_eV_per_atom": -2.047, "energy_above_hull_meV_per_atom": 0, "band_gap_eV": 2.17, "gap_is_direct": false, "least_direct_gap_eV": 2.6, "density_g_per_cm3": 4.82, "volume_Å3_per_atom": 29.77, "magnetic_order_without_4f_moments": "none", "dimensions_of_bonding": 3, "is_polar": false, "nearest_neighbours_Å": {"Sm–Se": 2.93, "Pm–Se": 2.95, "K–Se": 3.28}, "neighbours": {"K1": "6 Se (2 at 3.28 and 4 at 3.29 Å) [KSe₆ octahedron, angles 81 to 99°]", "K2": "6 Se (2 at 3.28 and 4 at 3.29 Å) [KSe₆ octahedron, angles 81 to 99°]", "Pm": "6 Se at 2.95 Å [PmSe₆ octahedron, angles 87 to 93°]", "Sm": "6 Se at 2.93 Å [SmSe₆ octahedron, angles 87 to 93°]", "Se1": "2 Sm at 2.93 Å, 1 Pm at 2.95 Å and 3 K (1 at 3.28 and 2 at 3.29 Å)", "Se2": "2 Sm at 2.93 Å, 1 Pm at 2.95 Å and 3 K (1 at 3.28 and 2 at 3.29 Å)"}, "lowest_mixture_of_other_formulas": [{"formula": "KSmSe2", "space_group": "R-3m", "share_of_atoms": 0.667, "formation_energy_eV_per_atom": -2.05, "structure_is_from": "the Materials Project"}, {"formula": "KPmSe2", "space_group": "R-3m", "share_of_atoms": 0.333, "formation_energy_eV_per_atom": -2.043, "structure_is_by_analogy": true}], "energy_above_that_mixture_meV_per_atom": 0}, "structure": {"cell": {"a": 7.385, "b": 12.789, "c": 7.955, "beta": 108.03}, "sites": [["K", "2a", 0, 0, 0], ["K", "4g", 0, 0.3336, 0], ["Pm", "2d", 0, 0.5, 0.5], ["Sm", "4h", 0, 0.1667, 0.5], ["Se", "4i", 0.2359, 0, 0.7121], ["Se", "8j", 0.2383, 0.3326, 0.7123]], "relaxed_in": "r²SCAN+rVV10", "before_relaxation": {"source": "a calculated one from the Alexandria database", "space_group": "C2/m", "cell": {"a": 7.455, "b": 12.914, "c": 8.089, "beta": 107.89}, "sites": [["K", "2a", 0, 0, 0], ["K", "4g", 0, 0.3334, 0], ["Pm", "2d", 0, 0.5, 0.5], ["Sm", "4h", 0, 0.1667, 0.5], ["Se", "4i", 0.2353, 0, 0.7093], ["Se", "8j", 0.2371, 0.3327, 0.7093]]}}, "notes_on_the_results": {"notes": ["Through its 6 Se, Pm shares edges with 6 Sm. Through its 6 Se, Sm shares edges with 3 Pm and 3 Sm. That count leaves out K.", "No moments survive from a start with parallel spins.", "The band gap is indirect, from Γ to the zone-boundary point k = (0, 1, 0). The least direct gap lies at a point near k = (0, 0.85, 0). Here k is in the reciprocal axes of the conventional cell."], "on_the_method": {"known_error": "On compounds with a large volume per atom in our tests, it missed measured formation enthalpies by 0.06 eV per atom and volumes by 1.7% on average. Its competing phases and elements may have used any of our builds. Put on one zero, their energies agreed within 0.13 meV per atom in nine of ten, but about one magnetic run in fifty ended in another state."}}, "run_times": {"relaxation_and_ground_state": ["The learned potential PET-OMat, first guess at the structure, which DFT may not use (12 atoms): 12 s on 4 vCPUs (AMD EPYC).", "Our DFT code, r²SCAN+rVV10 single point (12 atoms, 3×3×3 k-mesh, spin-polarised): 23 s on 4 vCPUs (Intel Xeon).", "Our DFT code, r²SCAN+rVV10 single point (12 atoms, 5×5×5 k-mesh): 11 s on 16 vCPUs (Intel Xeon).", "Our DFT code, r²SCAN+rVV10 relaxation (12 atoms, 3×3×3 k-mesh, 5 steps): 11 s on 16 vCPUs (Intel Xeon).", "Our DFT code, r²SCAN+rVV10 single point with band energies, 3 runs (12 atoms, 3×3×3 k-mesh): from 10 s (bands at 69 k-points) to 16 s (bands at 53 k-points) on 16 vCPUs (Intel Xeon), summing to 38 s.", "Together these used 18 vCPU-minutes."]}}